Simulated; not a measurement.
{"formula": "MgTiRhGa", "space_group": "F-43m", "property": "phonon spectrum", "method": {"name": "harmonic phonons by finite displacements in r²SCAN", "program": "Our DFT code for the forces and phonopy 4.13 for the interpolation, with our own scripts for the force constants and sums", "known_error": "In our tests of r²SCAN on insulators without moments, the highest optical frequency at Γ, without any longitudinal shift, was typically 1.3% from the measured one (91 crystals) and the entropy at 298 K 1.2% (62), with nine in ten within about 6 and 4%, but one soft polar mode was 30% too low."}, "notes": ["The force constants are from frozen waves at 6 distinct wavevectors, on a superlattice that is at least 12 Å across.", "The LO–TO splitting is from Born charges and ε∞ found by perturbation theory in our DFT code with r²SCAN.", "The optical frequencies at Γ are without the shift of the longitudinal modes.", "The sums over the modes are given whether or not the crystal survives to each temperature, and leave out anharmonicity and thermal expansion.", "An instability between the calculated wavevectors could be missed, as could a weak one to a uniform strain.", "The Debye temperature is that of a Debye spectrum with the same mean frequency, and can lie far from the usual one, which rests on the sound waves.", "The dispersion's lines are in the reciprocal axes of the conventional cell, and run from Γ up to the wave that doubles the primitive cell. A point with * is interpolated, which is least sure for the lowest branches, and can make a real mode imaginary. At ζ = 0 the longitudinal modes have their shift for that direction.", "The remaining notes are on the crystal's structure and ground state.", "In an intermetallic compound, boride, carbide or silicide of a transition metal, the gap in r²SCAN can be too wide as well as too narrow."], "values": {"has_imaginary_modes": false, "highest_frequency_cm-1": 370, "optical_frequencies_at_gamma_cm-1": [167, 167, 167, 209, 209, 209, 341, 341, 341], "highest_longitudinal_frequency_at_gamma_cm-1": 342, "frequencies_at_zone_boundary_cm-1": {"X": [96, 96, 145, 145, 174, 175, 197, 197, 265, 307, 361, 361], "L": [105, 105, 129, 129, 143, 176, 214, 214, 220, 348, 348, 352]}, "dispersion_cm-1": {"(ζ, 0, 0)": {"ζ = 0": [0, 0, 0, 167, 167, 189, 209, 209, 244, 341, 341, 342], "ζ = 1/4*": [50, 50, 66, 155, 155, 188, 213, 213, 247, 339, 344, 344], "ζ = 1/2": [93, 93, 120, 133, 133, 183, 213, 213, 253, 328, 351, 351], "ζ = 3/4*": [104, 104, 132, 132, 157, 179, 205, 205, 261, 315, 358, 358], "ζ = 1": [96, 96, 145, 145, 174, 175, 197, 197, 265, 307, 361, 361]}, "(ζ, ζ, 0)": {"ζ = 0": [0, 0, 0, 167, 167, 189, 209, 209, 244, 341, 341, 342], "ζ = 1/4*": [35, 71, 104, 146, 167, 171, 207, 213, 251, 338, 344, 348], "ζ = 1/2": [68, 119, 128, 142, 160, 169, 201, 202, 246, 329, 350, 363], "ζ = 3/4*": [89, 124, 141, 149, 158, 170, 189, 197, 250, 317, 357, 368], "ζ = 1": [96, 96, 145, 145, 174, 175, 197, 197, 265, 307, 361, 361]}, "(ζ, ζ, ζ)": {"ζ = 0": [0, 0, 0, 167, 167, 189, 209, 209, 244, 341, 341, 342], "ζ = 1/8*": [31, 31, 72, 163, 163, 178, 210, 210, 248, 342, 342, 342], "ζ = 1/4*": [62, 62, 127, 154, 154, 158, 212, 212, 247, 343, 345, 345], "ζ = 3/8*": [89, 89, 140, 140, 143, 165, 213, 213, 232, 347, 347, 348], "ζ = 1/2": [105, 105, 129, 129, 143, 176, 214, 214, 220, 348, 348, 352]}}, "density_of_states": {"bin_width_cm-1": 20, "percent_of_modes": [0, 0, 1, 2, 5, 8, 11, 11, 9, 8, 10, 1, 7, 0, 0, 2, 6, 12, 5]}, "mean_frequency_cm-1": 207, "mean_frequency_by_element_cm-1": {"Mg": 286, "Ti": 235, "Rh": 141, "Ga": 165}, "debye_temperature_of_the_mean_frequency_K": 397, "widest_gap_cm-1": 42, "branch_groups": [{"branches": 9, "range_cm-1": [0, 265], "kinetic_energy_percent": {"Rh": 33, "Ga": 32, "Ti": 25, "Mg": 10}}, {"branches": 3, "range_cm-1": [307, 370], "kinetic_energy_percent": {"Mg": 69, "Ti": 26}}], "zero_point_energy_meV_per_atom": 38.4, "vibrational_free_energy_meV_per_atom": {"50 K": 38, "100 K": 36, "200 K": 21, "298 K": -4, "600 K": -123, "1000 K": -339}, "vibrational_entropy_J_per_K_mol_atoms": {"50 K": 2.0, "100 K": 8.2, "200 K": 20.1, "298 K": 28.8, "600 K": 45.4, "1000 K": 57.9}, "isochoric_heat_capacity_J_per_K_mol_atoms": {"50 K": 5.1, "100 K": 13.3, "200 K": 20.4, "298 K": 22.7, "600 K": 24.3, "1000 K": 24.7}, "isochoric_specific_heat_at_298_K_J_per_g_K": 0.371, "mean_on_site_force_constant_N_per_m": {"Mg": 129, "Ti": 175, "Rh": 131, "Ga": 126}, "rms_displacement_along_one_axis_at_298_K_Å": {"Mg": 0.09, "Ti": 0.073, "Rh": 0.073, "Ga": 0.08}, "rms_displacement_along_one_axis_at_0_K_Å": {"Mg": 0.054, "Ti": 0.042, "Rh": 0.036, "Ga": 0.041}}, "structure": {"cell": {"a": 6.202}, "sites": [["Mg", "4a", 0, 0, 0], ["Ti", "4c", 0.25, 0.25, 0.25], ["Rh", "4b", 0.5, 0.5, 0.5], ["Ga", "4d", 0.75, 0.75, 0.75]], "relaxed_in": "r²SCAN", "starting_structure": "a calculated one from the Open Quantum Materials Database"}, "ground_state": {"method": "r²SCAN", "program": "our DFT code", "energy_above_hull_meV_per_atom": 65, "magnetic_order": "none"}, "repeats": [{"of": "harmonic phonons", "report": ["VASP repeated the harmonic phonons with r²SCAN, on our DFT code's structure, at all its wavevectors. The Born charges and ε∞ are our DFT code's.", "Stability of the harmonic phonons in r²SCAN: no mode is imaginary at the wavevectors that were calculated, and the interpolation finds none between them, though it can miss a weak instability to a uniform strain.", "At Γ the optical modes are at 167 (×3), 209 (×3) and 341 (×3) cm⁻¹. That is without the field of a longitudinal wave, with which the highest is 342 cm⁻¹. The whole spectrum's top is 370 cm⁻¹.", "On the zone's boundary, where a wave doubles the cell, the lowest mode at each point is 95 cm⁻¹ at X and 104 cm⁻¹ at L. The softest has 41% of its kinetic energy on Ga, 35% on Rh and 15% on Mg, and moves the atoms mostly across the wavevector.", "Branches, with each element's share of their kinetic energy: 9 from 0 to 265 cm⁻¹ (33% Rh, 32% Ga, 25% Ti, 10% Mg); 3 from 307 to 370 cm⁻¹ (69% Mg, 26% Ti). The gap between them is 42 cm⁻¹ wide, and the frequency of its upper edge is 1.16 times that of its lower edge.", "The mean frequency is 207 cm⁻¹. By element it is 286 for Mg, 235 for Ti, 141 for Rh and 165 for Ga. At 298 K the root-mean-square displacement along one axis is 0.090 Å for Mg, 0.073 Å for Ti, 0.073 Å for Rh and 0.080 Å for Ga.", "The zero-point energy is 38.4 meV per atom, and the vibrational free energy, with it, is −5 meV per atom at 298 K, −123 at 600 K and −340 at 1000 K. At 298 K the entropy is 28.8 and the heat capacity at constant volume 22.7 J/(K·mol of atoms), which is 91% of 3R. These leave out anharmonicity and thermal expansion.", "For this check both codes moved the atoms by about 0.025 Å, and not the first run's 0.003, so our test by energy that the electrons kept their state is looser. VASP's energy at rest isn't tested, since the codes' energies can't be compared.", "VASP repeated the forces on our DFT code's structure."], "run_times": {"this_calculation": ["Our DFT code, r²SCAN single point, 4 runs (4 atoms, 1,024 k-points): 25 to 33 s each on 4 vCPUs (AMD EPYC), summing to 2.0 min.", "Our DFT code, r²SCAN single point, 14 runs: from 15 s (8 atoms, 512 k-points) to 54 s (16 atoms, 256 k-points) on 16 vCPUs, summing to 7.3 min.", "phonopy, phonon spectrum and thermal properties from given force constants (4 atoms): 2 s on 4 vCPUs (AMD EPYC)."]}}], "notes_on_the_results": {"notes": ["The zone's boundary is listed only where a wave doubles the cell. The softest mode there has 42% of its kinetic energy on Ga, 34% on Rh and 15% on Mg, and moves the atoms mostly across the wavevector."]}, "run_times": {"this_property": ["Our DFT code, r²SCAN single point, 5 runs (4 atoms, 1,024 k-points): 6 to 28 s each on 4 vCPUs (AMD EPYC), summing to 1.8 min.", "Our DFT code, r²SCAN single point, 14 runs: from 14 s (8 atoms, 512 k-points) to 60 s (16 atoms, 256 k-points) on 16 vCPUs (AMD EPYC), summing to 7.2 min.", "Our DFT code, r²SCAN DFPT permittivity and Born charges with their ground state (4 atoms, 7×7×7 k-mesh, further k-points of its own for the field's response): 12 s on 4 vCPUs (AMD EPYC).", "phonopy, phonon spectrum and thermal properties from given force constants (4 atoms): 1 s on 4 vCPUs (AMD EPYC).", "phonopy, phonon density of states from given force constants (4 atoms): 2 s on 4 vCPUs (AMD EPYC).", "phonopy, phonon dispersion from given force constants (4 atoms): 2 s on 4 vCPUs (AMD EPYC).", "Together these used 2.1 vCPU-hours."]}}